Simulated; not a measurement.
{"formula": "BaPdZnGe2", "space_group": "I-4m2", "property": "Bader charges", "method": {"name": "r²SCAN, with Bader's analysis of the density", "program": "our DFT code", "known_error": "In our tests on over 100 crystals, our DFT code's and VASP's mean charges of an element differed by 0.01 e in the median, and by about 0.3 e at most, in perchlorates, where our DFT code's match a calculation with all the electrons."}, "notes": ["A Bader charge is not an oxidation state: in a salt it's usually smaller, and in an alloy it also counts how the atoms share the space.", "Our own script averages the atoms' charges, and gives any maximum of the density on a bond between two like atoms of a non-metal or metalloid to those atoms.", "Electrons between the atoms, as in an electride, count as an atom's unless the density has a maximum there."], "structure": {"cell": {"a": 4.455, "c": 10.749}, "sites": [["Ba", "2a", 0, 0, 0], ["Pd", "2c", 0, 0.5, 0.25], ["Zn", "2d", 0, 0.5, 0.75], ["Ge", "4e", 0, 0, 0.3728]], "relaxed_in": "r²SCAN", "starting_structure": "a calculated one from the Alexandria database"}, "values": {"mean_charges_e": {"Ba": 1.25, "Pd": -0.58, "Zn": 0.19, "Ge": -0.43}, "mean_basin_volumes_Å3": {"Ba": 25.0, "Pd": 21.5, "Zn": 16.0, "Ge": 22.1}}, "ground_state": {"method": "r²SCAN", "program": "our DFT code", "energy_above_hull_meV_per_atom": 58, "magnetic_order": "none"}, "run_times": {"this_property": ["Our DFT code, r²SCAN single point with Bader charges (5 atoms, 864 k-points): 25 s on 4 vCPUs (AMD EPYC)."]}}